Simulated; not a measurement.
{"formula": "SrAlSiH", "space_group": "P3m1", "property": "band gap", "method": {"name": "HSE06, without phonons or spin–orbit coupling, but for the values that name the coupling", "program": "dft", "known_error": "In our tests on 150 semiconductors to which it gave 1 to 4 eV, HSE06 missed the measured gap by 0.3 eV on average, and was up to about 1 eV too narrow in ionic ones."}, "values": {"band_gap_eV": 1.14, "gap_type": "indirect", "valence_top_at": "A", "conduction_bottom_at": "M", "least_direct_gap_eV": 1.73, "least_direct_gap_at": "M", "band_gap_with_spin_orbit_eV": 1.13}, "measured": ["The measured optical gap is 0.63 eV, at an unstated temperature, by optical absorption, taken here to be of the form with space group P3m1 (quoted by Brehm, arXiv:1711.04647, 2017).", "A measured optical gap includes the effect of vibrations, which usually narrow it, by as much as 1 eV in the widest gaps. The exciton's binding lowers it too, and only some calculations include that. It can lie above a calculated one where the gap is indirect or forbidden, or where it is read from a Tauc plot, which depends on the kind of transition that is assumed.", "Measured: band gap 0.63 eV (powder, optical absorption)."], "structure": {"cell": {"a": 4.217, "c": 4.973}, "sites": [["Sr", "1a", 0, 0, 0], ["Al", "1b", "1/3", "2/3", 0.459], ["Si", "1c", "2/3", "1/3", 0.5534], ["H", "1b", "1/3", "2/3", 0.1099]], "relaxed_in": "r²SCAN", "starting_structure": "a calculated one from the Materials Project"}, "ground_state": {"method": "r²SCAN", "program": "dft", "energy_above_hull_meV_per_atom": 0, "band_gap_eV": 0.9, "magnetic_order": "none"}, "notes_on_the_results": {"notes": ["The gap with spin–orbit coupling is HSE06's, less the 0.01 eV that the coupling takes from the gap in r²SCAN on this structure."]}, "run_times": {"this_property": ["HSE06 single point with band energies (4 atoms, 243 k-points, bands at 2 k-points): 10 s on 16 vCPUs (AMD EPYC).", "r²SCAN+SOC single point with band energies (4 atoms, 243 k-points, with a search for the band edges over many further k-points): 6 s on 16 vCPUs (AMD EPYC).", "Together these used 4.3 vCPU-minutes.", "Of these, the runs added for a study of the band edges with spin–orbit coupling (methods run: r²SCAN+SOC) used 96 vCPU-seconds.", "A calculation may also rest on runs that weren't added for it."]}}